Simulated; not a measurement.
{"formula": "MgFeSi2O6", "space_group": "C2/c", "property": "orbital make-up of the electronic states", "method": {"name": "r²SCAN+U (U = 2.5 eV on Fe), with Löwdin's projections of the states", "program": "our DFT code", "known_error": "In our tests on eleven compounds of Cr to Ni, VASP's U, which acts on other orbitals than our DFT code's, gave the d states 1 to 9 points more of the valence edge, in one made the lowest empty state another band's, and moved the d states' centre up by up to 0.4 eV and the anion's p down by up to 0.6 in the five where those were compared, while another choice of orbitals often changes a share by 10 to 60% of itself."}, "notes": ["Our DFT code projects the states on free atoms' orbitals, made orthogonal by Löwdin's method, and our own script averages over energy, so counts and shares are approximate.", "A shell's centre is the mean energy of the middle 80% of its filled states, over all its element's atoms, and its marks are the means around their 10% and 90% points. Its count includes its share of the bonds, so a formally empty shell has one too.", "What a shell has below the lowest energy that is counted, as in the 2s bands of N, O and F, is left out, so its count can be short.", "Energies are from the valence-band top, and states are counted down to −12 eV. A shell may have gaps between its marks, so its centre is a mean and needn't be a level. Weight in a distant band can pull a mark far out, and the centre too.", "The U lowers the filled states of the shell that it acts on and raises the empty ones, so these figures depend on its size.", "The shares of the highest filled and the lowest empty state are means over any states that are degenerate with them. Those within 0.3 eV can differ, since a flatter band nearby can outweigh that state.", "The remaining notes are on the crystal's structure and ground state.", "In our tests on oxides, the gap in r²SCAN with a U missed measured ones by 0.5 eV on average, and was about as often too wide as too narrow.", "r²SCAN+U can choose the wrong magnetic order, or give one to a crystal that really has none."], "caution": "Some of these results are doubtful; see the notes after them.", "values": {"filled_shells": {"Fe 3d": {"electrons_per_atom": 6.2, "centre_eV": -3.34, "lower_mark_eV": -6.3, "upper_mark_eV": -0.4}, "Si 3p": {"electrons_per_atom": 0.9, "centre_eV": -6.71, "lower_mark_eV": -9.1, "upper_mark_eV": -4.0}, "O 2p": {"electrons_per_atom": 5.2, "centre_eV": -4.97, "lower_mark_eV": -8.2, "upper_mark_eV": -2.7}}, "shares_within_0.3_eV_of_the_valence_band_top_percent": {"Fe 3d": 92, "O 2p": 6, "the rest": 1}, "shares_within_0.3_eV_of_the_conduction_band_bottom_percent": {"Fe 3d": 33, "O 2p": 3, "Si 3p": 2, "the rest": 63}, "shares_of_the_highest_filled_state_percent": {"Fe 3d": 93, "O 2p": 6, "the rest": 1}, "shares_of_the_lowest_empty_state_percent": {"Fe 3d": 1, "Si 3p": 1, "the rest": 98}}, "structure": {"cell": {"a": 10.073, "b": 8.881, "c": 5.358, "beta": 112.02}, "sites": [["Mg", "4e", 0, 0.2385, 0.25], ["Fe", "4e", 0, 0.5969, 0.25], ["Si", "8f", 0.2063, 0.0883, 0.6959], ["O", "8f", 0.1184, 0.2418, 0.6494], ["O", "8f", 0.121, 0.404, 0.1765], ["O", "8f", 0.1523, 0.0288, 0.3779]], "relaxed_in": "r²SCAN+U (U = 2.5 eV on Fe)", "starting_structure": "a calculated one from the Alexandria database"}, "ground_state": {"method": "r²SCAN+U", "program": "our DFT code", "energy_above_hull_meV_per_atom": 32, "magnetic_order": "antiferromagnetic"}, "notes_on_the_results": {"notes": ["The rest of the states lies in shells that aren't named, such as most elements' outer s, or in no orbital, as between the atoms. At the conduction-band bottom it is so large that the named shells are a poor description. Most metals' empty p shells aren't projected on, so their neighbours' counts and shares take in part of that weight.", "The remaining notes are on the crystal's structure and ground state.", "The crystal lies 32 meV per atom above another structure of this formula, one from the Materials Project in space group Pbca.", "The electrons with a U may settle in several states, and this is the lowest that a search found in this cell."]}, "run_times": {"this_property": ["Our DFT code, r²SCAN+U single point with density of states (40 atoms, 45 k-points, 462-point k-mesh for the density of states, spin-polarised): 1.8 min on 16 vCPUs (AMD EPYC)."]}}